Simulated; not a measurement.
{"formula": "K3VO2S2", "space_group": "P2_1/c", "property": "Bader charges", "method": {"name": "r²SCAN, with Bader's analysis of the density", "program": "our DFT code", "known_error": "In our tests on over 100 crystals, our DFT code's and VASP's mean charges of an element differed by 0.01 e in the median, and by about 0.3 e at most, in perchlorates, where our DFT code's match a calculation with all the electrons."}, "notes": ["A Bader charge is not an oxidation state: in a salt it's usually smaller, and in an alloy it also counts how the atoms share the space.", "Our own script averages the atoms' charges, and gives any maximum of the density on a bond between two like atoms of a non-metal or metalloid to those atoms.", "The remaining notes are on the crystal's structure and ground state.", "In a chromate or an alkali metal's vanadate, the gap in r²SCAN can be too wide, as four were by 15 to 23% in our tests."], "values": {"mean_charges_e": {"K": 0.84, "V": 1.97, "O": -1.06, "S": -1.18}, "mean_basin_volumes_Å3": {"K": 21.5, "V": 8.8, "O": 19.3, "S": 39.2}}, "structure": {"cell": {"a": 10.552, "b": 7.33, "c": 11.571, "beta": 121.72}, "sites": [["K", "4e", 0.017, 0.1358, 0.3429], ["K", "4e", 0.2698, 0.2188, 0.2105], ["K", "4e", 0.4381, 0.7392, 0.3814], ["V", "4e", 0.1917, 0.7014, 0.5267], ["O", "4e", 0.0237, 0.7167, 0.9137], ["O", "4e", 0.1941, 0.6338, 0.6647], ["S", "4e", 0.2496, 0.0329, 0.9419], ["S", "4e", 0.3575, 0.5757, 0.0877]], "relaxed_in": "r²SCAN", "starting_structure": "a calculated one from the Materials Project"}, "ground_state": {"method": "r²SCAN", "program": "our DFT code", "energy_above_hull_meV_per_atom": 0, "magnetic_order": "none"}, "run_times": {"this_property": ["Our DFT code, r²SCAN single point with Bader charges (32 atoms, 60 k-points): 17 s on 16 vCPUs (AMD EPYC)."]}}